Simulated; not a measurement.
{"formula": "ScPdPtCu", "space_group": "I-4m2", "property": "orbital make-up of the electronic states", "method": {"name": "r²SCAN, with Löwdin's projections of the states", "program": "our DFT code", "known_error": "In our tests on 61 crystals, our DFT code and VASP agreed within 0.05 eV on a centre and 1 point on a share nine times in ten, but another choice of orbitals often changes a share by 10 to 60% of itself, and typically moves a centre by 0.1 eV, or by 0.3 for an early metal's d and 0.7 for a metal's p."}, "notes": ["Our DFT code projects the states on free atoms' orbitals, made orthogonal by Löwdin's method, and our own script averages over energy, so counts and shares are approximate.", "A shell's centre is the mean energy of the middle 80% of its filled states, over all its element's atoms, and its marks are the means around their 10% and 90% points. Its count includes its share of the bonds, so a formally empty shell has one too.", "Energies are from the Fermi level, and states are counted down to −12 eV, or −17 for Sc 3d. A shell may have gaps between its marks, so its centre is a mean and needn't be a level. Weight in a distant band can pull a mark far out, and the centre too.", "Densities of states are of both spins, and are converged to about 5%, except beside narrow peaks and in dips. Those at the Fermi level are averaged over about 0.1 eV, so beside a steep edge they take in its tail.", "The d shell of Sc is wide enough to take in part of the neighbours' states, so its weight in the filled states and at the Fermi level can be too high.", "These states are calculated without spin–orbit coupling, which would split Pt 5d."], "caution": "Some of these results are doubtful; see the notes after them.", "values": {"filled_shells": {"Sc 3d": {"electrons_per_atom": 1.8, "centre_eV": -2.92, "lower_mark_eV": -5.2, "upper_mark_eV": -0.5}, "Pd 4d": {"electrons_per_atom": 9.3, "centre_eV": -3.24, "lower_mark_eV": -4.9, "upper_mark_eV": -1.6}, "Pt 5d": {"electrons_per_atom": 9.1, "centre_eV": -3.37, "lower_mark_eV": -4.9, "upper_mark_eV": -1.5}, "Cu 3d": {"electrons_per_atom": 9.8, "centre_eV": -2.57, "lower_mark_eV": -4.1, "upper_mark_eV": -1.5}}, "states_at_the_fermi_level_per_eV_per_atom": 0.28, "mean_states_per_eV_per_atom_in_ranges_from_the_fermi_level": {"−1.5 to 0 eV": 0.68, "−0.3 to 0 eV": 0.29, "0 to 0.3 eV": 0.29, "0 to 1.5 eV": 0.4}, "shares_at_the_fermi_level_percent": {"Sc 3d": 36, "Pt 5d": 7, "Pd 4d": 7, "Cu 3d": 5, "the rest": 45}, "states_at_the_fermi_level_per_eV_per_atom_of_its_element": {"Sc 3d": 0.4, "Pd 4d": 0.074, "Pt 5d": 0.08, "Cu 3d": 0.06}}, "structure": {"cell": {"a": 4.068, "c": 7.354}, "sites": [["Sc", "2a", 0, 0, 0], ["Pd", "2c", 0, 0.5, 0.25], ["Pt", "2d", 0, 0.5, 0.75], ["Cu", "2b", 0, 0, 0.5]], "relaxed_in": "r²SCAN", "starting_structure": "a calculated one from the Alexandria database"}, "ground_state": {"method": "r²SCAN", "program": "our DFT code", "energy_above_hull_meV_per_atom": 33, "magnetic_order": "none"}, "notes_on_the_results": {"notes": ["Within 1.5 eV of the Fermi level the density of states, per eV and atom and averaged over about 0.1 eV, is highest (1.78) at −1.45 eV. Within 1.5 eV of the Fermi level it is lowest (0.28) at the Fermi level.", "The rest of the states lies in shells that aren't named, such as most elements' outer s, or in no orbital, as between the atoms. At the Fermi level it is so large that the named shells are a poor description. Most metals' empty p shells aren't projected on, so their neighbours' counts and shares take in part of that weight."]}, "run_times": {"this_property": ["Our DFT code, r²SCAN single point with density of states (4 atoms, 10×10×10 k-mesh, 18×18×18 k-mesh for the density of states): 38 s on 4 vCPUs (AMD EPYC)."]}}